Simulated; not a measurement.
{"material": "SrHfO₃/La₀.₅Bi₀.₅InO₃ on La₀.₅Bi₀.₅InO₃(001)", "family": "junctions of perovskite oxides", "design": {"substrate": "La0.5Bi0.5InO3", "face": "001", "first": "SrHfO3", "second": "La0.5Bi0.5InO3"}, "junction": "SrHfO₃/La₀.₅Bi₀.₅InO₃ on La₀.₅Bi₀.₅InO₃(001)", "structure": "perovskite", "substrate": "La₀.₅Bi₀.₅InO₃", "face": "(001)", "method": {"program": "dft", "version": "0.2.0 for most permittivities and relaxations of superlattices", "settings": "PAW at 520 eV. Each layer is relaxed in r²SCAN as a strained bulk crystal. Its band edges are those of a dielectric-dependent hybrid, which is PBE0 with its share of exact exchange set once to the inverse of the layer's electronic permittivity in r²SCAN. r²SCAN adds the shifts from a finer k-mesh and from spin–orbit coupling. The potentials at the atoms of an r²SCAN superlattice line up the two layers, whose middles are held while the interfaces relax, and the barriers are the mean of its two interfaces'."}, "check_against_measurements": {"summary": "The barrier for holes was compared with five measured junctions (Schafranek et al., 2011; Treske et al., 2015; Baniecki et al., 2017; Kim et al., 2019; Hoffmann et al., 2026), which are too few for a verdict. Two of the five are photoemission values that their authors think 0.3 and 0.4 eV too small, and two more junctions were left out since laboratories disagree. Its mean error was 0.58 eV in a value, more than the measured values' mean size of 0.34 eV, and 0.43 eV in a change between two junctions, which beats predicting no change (0.73 eV) only through one of the five. Two barriers calculated as 1.1 eV were measured as 0.16 and 0.30 eV, and one calculated as −0.54 eV as 0.15 eV. HSE06, which hadn't been chosen beforehand, did better on the same five, with 0.37 eV in a value and 0.16 eV in a change. The barrier for electrons did worse than predicting no change, with a mean error of 1.2 eV on six junctions, whose values were derived from valence offsets and gaps, or from tunnelling fits that their authors call underestimates (Kim et al., 2017 and 2019; Cho et al., 2021). Alloys and the gaps are unchecked.", "properties": {"barrier for holes": {"bar": "missed, with too few cases, an error in a change of 0.43 eV, against a bar of 0.35 and 0.73 for predicting no change, and an error in a value of 0.58 eV, against a bar of 0.17", "least_change_taken_as_resolved": "0.75 eV"}}, "failed": {"barrier for electrons": "an error in a change of 0.83 eV, against a bar of 0.13 and 0.27 for predicting no change"}}, "warnings": "An alloy is one small ordered cell, the interfaces are undoped, and the atoms don't vibrate. Whether a layer could be grown, or would relax its strain, separate or take another structure, is untested. Each bulk layer keeps a centre of inversion, so a ferroelectric is calculated unpolarised. The superlattice's free planes can polarise. In five junctions with a titanate, barring their moves in the plane changed the r²SCAN line-up by up to 0.05 eV. Relaxed in the DFT code's r²SCAN, eleven alloys' lattice constants lay from 0.1% below to 0.8% above the interpolated ones, so an alloy's strains can be out by that much. Two B cations in equal amounts are in rock-salt order, whose gap may be far from a random alloy's. The layers share an AO plane at one interface and a BO₂ plane at the other, and the barriers are the mean of the two. Those planes leave no charge even where the cations' valences differ, so any electron gas is left out.", "definitions": "The barrier for electrons is the second layer's conduction edge less the first's, and that for holes is the first's valence edge less the second's. Of the four methods, the last is the result, and the only one that the check against measurements speaks of. The substrate only sets the lattice in the plane. Strain is positive under tension, against a lattice that in an alloy is interpolated linearly between calculated ones.", "barriers_from_the_first_layer_into_the_second_eV": {"r²SCAN": {"electrons": -0.647, "holes": -0.562}, "HSE06": {"electrons": -0.785, "holes": -0.767}, "dielectric-dependent hybrid": {"electrons": -0.961, "holes": -1.027}, "that hybrid with spin–orbit coupling": {"electrons": -1.469, "holes": -0.969}}, "calculated_alignment": "straddling (type I)", "layers": [{"material": "SrHfO₃", "is_an_ordered_model_of_an_alloy": false, "strains_along_the_cell_vectors_in_the_plane_percent": [0.61, 0.61], "principal_strains_in_the_plane_percent": [0.61, 0.61], "strain_along_the_growth_percent": -0.47, "mean_bonds_A": {"Hf–O": 2.087}, "mean_B_O_B_angles_degrees": {"in the plane": 158.8, "across the plane": 156.6}, "electronic_permittivity_r2scan": 4.08, "share_of_exact_exchange": 0.245, "orbitals_of_the_edges_r2scan": {"valence": {"O 2p": 0.98, "Hf 5p": 0.008, "Hf 4f": 0.009}, "conduction": {"O 2p": 0.022, "Hf 5d": 0.978}}, "gap_eV": {"r²SCAN": 4.78, "HSE06": 5.845, "dielectric-dependent hybrid": 6.557, "that hybrid with spin–orbit coupling": 6.425}, "structure_before_relaxing_A": {"symbols": ["O", "O", "O", "O", "O", "O", "O", "O", "O", "O", "O", "O", "Hf", "Hf", "Hf", "Hf", "Sr", "Sr", "Sr", "Sr"], "cell": [[5.815, 0.0, 0.0], [0.0, 5.815, 0.0], [0.0, 0.0, 8.144445]], "positions": [[1.308375, 1.599125, -0.203615], [4.215875, 1.308375, 0.203615], [1.599125, 4.506625, -0.203615], [4.506625, 4.215875, 0.203615], [0.290745, 0.0, 2.036111], [2.616755, 2.9075, 2.036111], [1.308375, 1.599125, 4.275838], [4.215875, 1.308375, 3.868608], [1.599125, 4.506625, 4.275838], [4.506625, 4.215875, 3.868608], [-0.290745, 0.0, 6.108334], [3.198245, 2.9075, 6.108334], [0.0, 0.0, 0.0], [2.9075, 2.9075, 0.0], [0.0, 0.0, 4.072223], [2.9075, 2.9075, 4.072223], [2.9075, 0.0, 2.036111], [0.0, 2.9075, 2.036111], [2.9075, 0.0, 6.108334], [0.0, 2.9075, 6.108334]]}, "structure_after_relaxing_A": {"symbols": ["O", "O", "O", "O", "O", "O", "O", "O", "O", "O", "O", "O", "Hf", "Hf", "Hf", "Hf", "Sr", "Sr", "Sr", "Sr"], "cell": [[5.815, 0.0, 0.0], [0.0, 5.815, 0.0], [0.0, 0.0, 8.135791]], "positions": [[1.285552, 1.622928, 7.834166], [4.193052, 1.284572, 0.301625], [1.621948, 4.530428, 7.834166], [4.529448, 4.192072, 0.301625], [0.412747, 0.085569, 2.033948], [2.494753, 2.993069, 2.033948], [1.285552, 1.622928, 4.369521], [4.193052, 1.284572, 3.766271], [1.621948, 4.530428, 4.369521], [4.529448, 4.192072, 3.766271], [5.402253, -0.085569, 6.101843], [3.320247, 2.821931, 6.101843], [0.0, -0.0, -0.0], [2.9075, 2.9075, -0.0], [0.0, -0.0, 4.067896], [2.9075, 2.9075, 4.067896], [2.939357, -0.142853, 2.033948], [-0.031857, 2.764647, 2.033948], [2.875643, 0.142853, 6.101843], [0.031857, 3.050353, 6.101843]]}}, {"material": "La₀.₅Bi₀.₅InO₃", "is_an_ordered_model_of_an_alloy": true, "strains_along_the_cell_vectors_in_the_plane_percent": [0.0, 0.0], "principal_strains_in_the_plane_percent": [0.0, 0.0], "strain_along_the_growth_percent": 0.21, "mean_bonds_A": {"In–O": 2.177}, "mean_B_O_B_angles_degrees": {"in the plane": 142.4, "across the plane": 140.9}, "electronic_permittivity_r2scan": 5.13, "share_of_exact_exchange": 0.195, "orbitals_of_the_edges_r2scan": {"valence": {"O 2s": 0.005, "O 2p": 0.831, "In 5p": 0.005, "La 5d": 0.011, "Bi 6s": 0.131}, "conduction": {"O 2s": 0.149, "O 2p": 0.158, "In 5s": 0.343, "In 5p": 0.016, "La 6s": 0.065, "La 5d": 0.041, "La 4f": 0.01, "Bi 6s": 0.038, "Bi 6p": 0.175}}, "gap_eV": {"r²SCAN": 3.571, "HSE06": 4.292, "dielectric-dependent hybrid": 4.57, "that hybrid with spin–orbit coupling": 3.988}, "structure_before_relaxing_A": {"symbols": ["O", "O", "O", "O", "O", "O", "O", "O", "O", "O", "O", "O", "In", "In", "In", "In", "La", "Bi", "La", "Bi"], "cell": [[5.815, 0.0, 0.0], [0.0, 5.815, 0.0], [0.0, 0.0, 8.224]], "positions": [[1.308375, 1.599125, -0.205591], [4.215875, 1.308375, 0.205591], [1.599125, 4.506625, -0.205591], [4.506625, 4.215875, 0.205591], [0.290762, 0.0, 2.056], [2.616738, 2.9075, 2.056], [1.308375, 1.599125, 4.317591], [4.215875, 1.308375, 3.906409], [1.599125, 4.506625, 4.317591], [4.506625, 4.215875, 3.906409], [-0.290762, 0.0, 6.168], [3.198262, 2.9075, 6.168], [0.0, 0.0, 0.0], [2.9075, 2.9075, 0.0], [0.0, 0.0, 4.112], [2.9075, 2.9075, 4.112], [2.9075, 0.0, 2.056], [0.0, 2.9075, 2.056], [2.9075, 0.0, 6.168], [0.0, 2.9075, 6.168]]}, "structure_after_relaxing_A": {"symbols": ["O", "O", "O", "O", "O", "O", "O", "O", "O", "O", "O", "O", "In", "In", "In", "In", "La", "Bi", "La", "Bi"], "cell": [[5.815, 0.0, 0.0], [0.0, 5.815, 0.0], [0.0, 0.0, 8.241148]], "positions": [[1.110898, 1.789255, 7.683398], [3.969999, 1.095402, 0.403757], [1.845001, 4.719598, 7.837391], [4.704102, 4.025745, 0.55775], [0.629861, 0.248592, 2.060287], [2.156047, 3.13863, 2.060287], [1.110898, 1.789255, 4.678323], [3.969999, 1.095402, 3.716817], [1.845001, 4.719598, 4.524331], [4.704102, 4.025745, 3.562824], [5.185139, -0.248592, 6.180861], [3.658953, 2.67637, 6.180861], [0.0, -0.0, -0.0], [2.9075, 2.9075, -0.0], [0.0, -0.0, 4.120574], [2.9075, 2.9075, 4.120574], [2.945157, -0.261084, 2.060287], [-0.07226, 2.701823, 2.060287], [2.869843, 0.261084, 6.180861], [0.07226, 3.113177, 6.180861]]}}], "superlattice": {"thicknesses_A": {"La₀.₅Bi₀.₅InO₃": 22.7, "SrHfO₃": 26.4}, "atoms_held": [1, 3, 6, 8, 11, 14, 17, 20, 23, 26, 29, 31, 34, 36, 39, 42, 45, 48, 51, 53, 56, 59, 63, 66, 70, 73, 76, 79, 82, 85, 89, 92, 95, 98, 102, 105, 108, 111, 115, 118], "structure_before_relaxing_A": {"symbols": ["O", "O", "O", "O", "O", "O", "O", "O", "O", "O", "O", "O", "O", "O", "O", "O", "O", "O", "O", "O", "O", "O", "O", "O", "O", "O", "O", "O", "O", "O", "O", "O", "O", "In", "In", "In", "In", "In", "In", "In", "In", "In", "In", "In", "La", "La", "La", "Bi", "Bi", "Bi", "La", "La", "Bi", "Bi", "Bi", "O", "O", "O", "O", "O", "O", "O", "O", "O", "O", "O", "O", "O", "O", "O", "O", "O", "O", "O", "O", "O", "O", "O", "O", "O", "O", "O", "O", "O", "O", "O", "O", "O", "O", "O", "O", "O", "O", "O", "Hf", "Hf", "Hf", "Hf", "Hf", "Hf", "Hf", "Hf", "Hf", "Hf", "Hf", "Hf", "Hf", "Sr", "Sr", "Sr", "Sr", "Sr", "Sr", "Sr", "Sr", "Sr", "Sr", "Sr", "Sr", "Sr"], "cell": [[5.815, 0.0, 0.0], [0.0, 5.815, 0.0], [0.0, 0.0, 49.104478]], "positions": [[1.110898, 1.789255, 48.546728], [1.110898, 1.789255, 7.683398], [1.110898, 1.789255, 15.924546], [3.969999, 1.095402, 8.644905], [3.969999, 1.095402, 16.886053], [1.845001, 4.719598, 48.700721], [1.845001, 4.719598, 7.837391], [1.845001, 4.719598, 16.078539], [4.704102, 4.025745, 8.798898], [4.704102, 4.025745, 17.040046], [0.629861, 0.248592, 2.060287], [0.629861, 0.248592, 10.301435], [0.629861, 0.248592, 18.542583], [2.156047, 3.13863, 2.060287], [2.156047, 3.13863, 10.301435], [2.156047, 3.13863, 18.542583], [1.110898, 1.789255, 4.678323], [1.110898, 1.789255, 12.919471], [1.110898, 1.789255, 21.160619], [3.969999, 1.095402, 3.716817], [3.969999, 1.095402, 11.957965], [3.969999, 1.095402, 20.199113], [1.845001, 4.719598, 4.524331], [1.845001, 4.719598, 12.765479], [1.845001, 4.719598, 21.006627], [4.704102, 4.025745, 3.562824], [4.704102, 4.025745, 11.803972], [4.704102, 4.025745, 20.04512], [5.185139, 5.566408, 6.180861], [5.185139, 5.566408, 14.422009], [3.658953, 2.67637, 6.180861], [3.658953, 2.67637, 14.422009], [3.658953, 2.67637, 22.663157], [0.0, 0.0, 0.0], [0.0, 0.0, 8.241148], [0.0, 0.0, 16.482296], [2.9075, 2.9075, 8.241148], [2.9075, 2.9075, 16.482296], [0.0, 0.0, 4.120574], [0.0, 0.0, 12.361722], [0.0, 0.0, 20.60287], [2.9075, 2.9075, 4.120574], [2.9075, 2.9075, 12.361722], [2.9075, 2.9075, 20.60287], [2.945157, 5.553916, 2.060287], [2.945157, 5.553916, 10.301435], [2.945157, 5.553916, 18.542583], [5.74274, 2.701823, 2.060287], [5.74274, 2.701823, 10.301435], [5.74274, 2.701823, 18.542583], [2.869843, 0.261084, 6.180861], [2.869843, 0.261084, 14.422009], [0.07226, 3.113177, 6.180861], [0.07226, 3.113177, 14.422009], [0.07226, 3.113177, 22.663157], [1.285552, 1.622928, 24.39548], [1.285552, 1.622928, 32.531271], [1.285552, 1.622928, 40.667062], [4.193052, 1.284572, 24.99873], [4.193052, 1.284572, 33.134521], [4.193052, 1.284572, 41.270312], [4.193052, 1.284572, 0.301625], [1.621948, 4.530428, 24.39548], [1.621948, 4.530428, 32.531271], [1.621948, 4.530428, 40.667062], [4.529448, 4.192072, 24.99873], [4.529448, 4.192072, 33.134521], [4.529448, 4.192072, 41.270312], [4.529448, 4.192072, 0.301625], [0.412747, 0.085569, 26.731053], [0.412747, 0.085569, 34.866844], [0.412747, 0.085569, 43.002635], [2.494753, 2.993069, 26.731053], [2.494753, 2.993069, 34.866844], [2.494753, 2.993069, 43.002635], [1.285552, 1.622928, 29.066626], [1.285552, 1.622928, 37.202417], [1.285552, 1.622928, 45.338208], [4.193052, 1.284572, 28.463376], [4.193052, 1.284572, 36.599167], [4.193052, 1.284572, 44.734958], [1.621948, 4.530428, 29.066626], [1.621948, 4.530428, 37.202417], [1.621948, 4.530428, 45.338208], [4.529448, 4.192072, 28.463376], [4.529448, 4.192072, 36.599167], [4.529448, 4.192072, 44.734958], [5.402253, 5.729431, 22.663157], [5.402253, 5.729431, 30.798948], [5.402253, 5.729431, 38.934739], [5.402253, 5.729431, 47.07053], [3.320247, 2.821931, 30.798948], [3.320247, 2.821931, 38.934739], [3.320247, 2.821931, 47.07053], [0.0, 0.0, 24.697105], [0.0, 0.0, 32.832896], [0.0, 0.0, 40.968687], [2.9075, 2.9075, 24.697105], [2.9075, 2.9075, 32.832896], [2.9075, 2.9075, 40.968687], [2.9075, 2.9075, -0.0], [0.0, 0.0, 28.765001], [0.0, 0.0, 36.900792], [0.0, 0.0, 45.036583], [2.9075, 2.9075, 28.765001], [2.9075, 2.9075, 36.900792], [2.9075, 2.9075, 45.036583], [2.939357, 5.672147, 26.731053], [2.939357, 5.672147, 34.866844], [2.939357, 5.672147, 43.002635], [5.783143, 2.764647, 26.731053], [5.783143, 2.764647, 34.866844], [5.783143, 2.764647, 43.002635], [2.875643, 0.142853, 22.663157], [2.875643, 0.142853, 30.798948], [2.875643, 0.142853, 38.934739], [2.875643, 0.142853, 47.07053], [0.031857, 3.050353, 30.798948], [0.031857, 3.050353, 38.934739], [0.031857, 3.050353, 47.07053]]}, "structure_after_relaxing_A": {"symbols": ["O", "O", "O", "O", "O", "O", "O", "O", "O", "O", "O", "O", "O", "O", "O", "O", "O", "O", "O", "O", "O", "O", "O", "O", "O", "O", "O", "O", "O", "O", "O", "O", "O", "In", "In", "In", "In", "In", "In", "In", "In", "In", "In", "In", "La", "La", "La", "Bi", "Bi", "Bi", "La", "La", "Bi", "Bi", "Bi", "O", "O", "O", "O", "O", "O", "O", "O", "O", "O", "O", "O", "O", "O", "O", "O", "O", "O", "O", "O", "O", "O", "O", "O", "O", "O", "O", "O", "O", "O", "O", "O", "O", "O", "O", "O", "O", "O", "O", "Hf", "Hf", "Hf", "Hf", "Hf", "Hf", "Hf", "Hf", "Hf", "Hf", "Hf", "Hf", "Hf", "Sr", "Sr", "Sr", "Sr", "Sr", "Sr", "Sr", "Sr", "Sr", "Sr", "Sr", "Sr", "Sr"], "cell": [[5.815, 0.0, 0.0], [0.0, 5.815, 0.0], [0.0, 0.0, 49.104478]], "positions": [[1.199323, 1.783704, 48.784335], [1.110898, 1.789255, 7.683398], [1.093869, 1.798746, 15.939474], [3.969999, 1.095402, 8.644905], [3.91774, 1.073434, 16.843195], [1.829378, 4.653986, 48.830811], [1.845001, 4.719598, 7.837391], [1.816478, 4.714918, 16.07594], [4.704102, 4.025745, 8.798898], [4.637233, 4.080971, 17.137313], [0.610698, 0.267378, 2.08866], [0.629861, 0.248592, 10.301435], [0.591591, 0.290486, 18.524873], [2.239238, 3.109812, 2.039812], [2.156047, 3.13863, 10.301435], [2.178154, 3.153245, 18.55521], [1.134338, 1.782984, 4.686029], [1.110898, 1.789255, 12.919471], [0.961865, 1.884626, 20.884976], [4.001043, 1.111982, 3.702419], [3.969999, 1.095402, 11.957965], [3.895296, 1.041057, 20.202945], [1.872814, 4.735843, 4.495365], [1.845001, 4.719598, 12.765479], [1.625976, 4.585613, 21.102633], [4.703616, 4.026637, 3.536958], [4.704102, 4.025745, 11.803972], [4.748872, 3.947224, 20.299778], [5.187746, 5.56935, 6.181994], [5.185139, 5.566408, 14.422009], [3.668019, 2.672313, 6.182431], [3.658953, 2.67637, 14.422009], [3.503461, 2.799079, 22.677601], [0.023691, 5.4e-05, 0.012781], [0.0, 0.0, 8.241148], [-0.031453, -0.006456, 16.473346], [2.9075, 2.9075, 8.241148], [2.921165, 2.919951, 16.482396], [0.002019, -0.014344, 4.128382], [0.0, 0.0, 12.361722], [-0.042517, 0.04924, 20.591463], [2.925002, 2.912954, 4.113223], [2.9075, 2.9075, 12.361722], [2.869254, 2.876169, 20.634669], [2.944575, 5.57363, 2.070728], [2.945157, 5.553916, 10.301435], [2.927894, 5.562833, 18.492682], [5.7418, 2.666737, 1.996978], [5.74274, 2.701823, 10.301435], [5.828551, 2.658213, 18.652155], [2.870873, 0.262394, 6.177848], [2.869843, 0.261084, 14.422009], [0.078037, 3.098171, 6.172552], [0.07226, 3.113177, 14.422009], [0.011589, 3.318383, 22.436967], [1.34651, 1.583071, 24.343566], [1.285552, 1.622928, 32.531271], [1.284479, 1.623405, 40.66707], [4.230731, 1.316099, 25.046709], [4.193052, 1.284572, 33.134521], [4.191073, 1.288295, 41.269561], [4.056011, 1.240569, 0.463661], [1.611562, 4.515107, 24.392055], [1.621948, 4.530428, 32.531271], [1.618831, 4.530899, 40.671399], [4.486519, 4.253065, 25.07776], [4.529448, 4.192072, 33.134521], [4.523568, 4.195586, 41.270903], [4.610689, 4.05008, 0.493869], [0.438273, 0.090815, 26.730988], [0.412747, 0.085569, 34.866844], [0.405891, 0.091766, 43.005811], [2.48781, 2.969989, 26.726806], [2.494753, 2.993069, 34.866844], [2.489347, 2.98794, 43.00453], [1.303799, 1.616804, 29.080095], [1.285552, 1.622928, 37.202417], [1.278583, 1.633855, 45.346469], [4.214992, 1.304099, 28.465463], [4.193052, 1.284572, 36.599167], [4.184857, 1.29451, 44.735783], [1.618331, 4.525023, 29.066868], [1.621948, 4.530428, 37.202417], [1.620294, 4.536594, 45.331972], [4.523438, 4.211368, 28.459245], [4.529448, 4.192072, 36.599167], [4.518742, 4.195851, 44.721267], [5.312049, 5.565741, 22.68651], [5.404921, 5.73098, 30.798866], [5.402253, 5.729431, 38.934739], [5.357785, 5.677062, 47.052005], [3.324552, 2.828174, 30.799472], [3.320247, 2.821931, 38.934739], [3.335055, 2.814429, 47.089684], [0.003015, 0.029646, 24.716882], [0.0, 0.0, 32.832896], [-0.002736, 0.00212, 40.972088], [2.928206, 2.921375, 24.70056], [2.9075, 2.9075, 32.832896], [2.90529, 2.909021, 40.965857], [2.850726, 2.901059, -0.019271], [0.008827, 0.010149, 28.767088], [0.0, 0.0, 36.900792], [-0.012897, 0.012383, 45.050991], [2.91245, 2.912558, 28.762713], [2.9075, 2.9075, 36.900792], [2.900912, 2.919364, 45.028238], [2.957412, 5.6912, 26.738226], [2.939357, 5.672147, 34.866844], [2.932233, 5.678698, 42.998982], [5.78449, 2.799979, 26.722529], [5.783143, 2.764647, 34.866844], [5.777558, 2.768803, 42.999587], [2.866881, 0.183751, 22.695688], [2.878153, 0.141423, 30.798858], [2.875643, 0.142853, 38.934739], [2.870612, 0.173295, 47.036343], [0.034907, 3.050923, 30.796154], [0.031857, 3.050353, 38.934739], [0.015433, 3.10294, 47.043131]]}}, "run_times": ["r²SCAN relaxation of a strained layer in the DFT code, 4 runs (20 atoms): 52 to 75 s each on 16 vCPUs (Intel Xeon).", "r²SCAN bands and permittivity of a strained layer in the DFT code, 2 runs (20 atoms): 84 to 141 s each on 16 vCPUs (AMD EPYC, Intel Xeon).", "r²SCAN, HSE06, dielectric-dependent hybrid and spin–orbit levels of a strained layer in the DFT code, 2 runs (20 atoms): 158 to 187 s each on 16 vCPUs (AMD EPYC, Intel Xeon).", "r²SCAN relaxation of the superlattice (120 atoms): 573 s on 16 vCPUs (Intel Xeon)."]}